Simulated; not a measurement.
{"formula": "Rb2CaUTe4", "space_group": "P2/m", "property": "refractive index and optical absorption", "method": {"name": "r²SCAN+rVV10 by independent particles, moved to HSE06's gap, without excitons, local fields, phonons or spin–orbit coupling", "program": "dft", "known_error": "We have no test on magnets, and in our tests on 54 other crystals with direct gaps over 1.2 eV, it missed the refractive index measured below the gap by 3% on average."}, "notes": ["Spin–orbit coupling, which is left out, splits a partly filled f shell, and may change the gap and this spectrum markedly.", "The onsets share the error of HSE06's gap. We have no test on such magnets, and in our tests on four magnetic dioxides of actinides HSE06 missed the measured gap by 0.3 eV on average.", "The remaining notes are on the crystal's structure and ground state.", "A partly filled 5f shell has several states in r²SCAN, and a calculation can end in one that is up to 0.1 eV per atom above the lowest, with another gap and another ranking of the magnetic orders.", "The ground state's moments on uranium are the spins alone, without the orbital moments that spin–orbit coupling brings. The real moments on uranium, and their order, may be quite different, or they may vanish.", "With moments on an open 5f shell, the gap in r²SCAN+rVV10 was typically one to two thirds of HSE06's in our tests, both without spin–orbit coupling, which may narrow them.", "r²SCAN+rVV10 can choose the wrong magnetic order, or give one to a crystal that really has none."], "caution": "Some of these results are doubtful; see the notes after them.", "structure": {"cell": {"a": 7.853, "b": 4.617, "c": 8.792, "beta": 107.48}, "sites": [["Rb", "1a", 0, 0, 0], ["Rb", "1e", 0.5, 0.5, 0], ["Ca", "1f", 0, 0.5, 0.5], ["U", "1g", 0.5, 0, 0.5], ["Te", "2m", 0.2474, 0, 0.7022], ["Te", "2n", 0.2734, 0.5, 0.297]], "relaxed_in": "r²SCAN+rVV10", "starting_structure": "a calculated one from the Alexandria database"}, "values": {"refractive_index_at_long_wavelengths": 2.34, "electronic_permittivity": 5.46, "refractive_index_at_589_nm": 2.6, "refractive_index_at_589_nm_by_polarisation": {"at 28° from c": 2.4, "along b": 2.65, "at 11° from a": 2.75}, "birefringence_at_long_wavelengths": 0.17, "birefringence_at_589_nm": 0.346, "abbe_number": null, "onset_of_direct_absorption_at_1_per_μm_eV": 2.14, "onset_above_band_gap_eV": 0.37, "onset_of_direct_absorption_at_10_per_μm_eV": 2.76, "direct_absorption_at_589_nm_per_μm": 0.32, "efficiency_of_an_ideal_solar_cell_0.5_μm_thick_by_direct_absorption_percent": 14.7}, "ground_state": {"method": "r²SCAN+rVV10", "program": "dft", "energy_above_hull_meV_per_atom": 0, "magnetic_order": "antiferromagnetic"}, "notes_on_the_results": {"notes": ["Every transition is moved up by 1.11 eV, which makes the least direct gap 1.81 eV, as in HSE06. The band gap in HSE06 is 1.77 eV, and without phonons nothing is absorbed between the two.", "The transition across r²SCAN+rVV10's least direct gap is forbidden or nearly so: its Kane energy 2|p|²/m is under 0.01 eV. The first transition at that point whose mean Kane energy is 1 eV or more lies 2.13 eV higher.", "Direct absorption that is under 1 per μm, but can still matter in a thick piece, begins at the least direct gap of 1.81 eV.", "Some polarisation reaches 1 per μm at 2.12 eV, and at 2.51 eV all of them do, a spread of 0.39 eV. The first polarisation lies at 8° from a and the last along c, 78° apart. In between, the strongest absorption falls back to 0.60 per μm, at 2.34 eV.", "Up to 9 eV, the mean ε₂, smoothed by 0.1 eV, has peaks of 3.2 at 3.0 eV, 5.7 at 4.8 eV and 7.2 at 6.8 eV.", "Light of 589 nm lies above the direct gap, so the index there is the real part of a complex one, which we haven't tested and which can change fast with the wavelength. The mean index rises by 0.4207 from 656 to 486 nm, for an Abbe number of 3.8, which doesn't count, since the crystal absorbs at or near those wavelengths.", "Sunlight (AM1.5G) offers 20.5 mA/cm² above the band gap of 1.77 eV, of which a film 500 nm thick on a mirror, with no reflection at its front, absorbs 11.0. With only the radiative loss of a perfect absorber with that gap, a film's efficiency would be 14.7%. That is as uncertain as the absorption near the edge.", "The shift exceeds the gap that it corrects, so the strength of the absorption near the edge is uncertain. Where that absorption is strong, the index is uncertain too, even at long wavelengths. In a magnet one shift for all transitions is crude, and those within an ion's own shell, which colour many such crystals, are missing. With uranium, spin–orbit coupling could lower the edge by anything from almost nothing to about 1.2 eV, and no value from this spectrum is corrected for that. If p, d or f levels of uranium and Te form a band edge, spin–orbit coupling mixes them, which can brighten a weak or forbidden transition, though not one that parity forbids, and can shrink the spread between polarisations. r²SCAN+rVV10 misplaces the f levels of uranium, so the transitions from or to them are unreliable.", "The remaining notes are on the crystal's structure and ground state.", "The ground state's band edges weren't searched for again with spin–orbit coupling, so its gap with that may be too wide."]}, "run_times": {"this_property": ["HSE06 single point with band energies, 2 runs (32 atoms, 9 k-points, bands at 1 k-point, spin-polarised): 32 to 34 min each on 32 vCPUs (Intel Xeon).", "PBEsol+U single point (32 atoms, 6 k-points, spin-polarised): 6.2 min on 4 vCPUs (Intel Xeon).", "PBEsol+U single point (32 atoms, 6 k-points, spin-polarised): 10 min on 16 vCPUs (Intel Xeon).", "PBEsol+U search for the lowest filling of the orbitals, with its SCF unconverged (32 atoms, 6 k-points, spin-polarised, light settings): 4.5 min on 4 vCPUs (Intel Xeon).", "r²SCAN+rVV10 single point with independent-particle optics, 2 runs (32 atoms, 90 k-points, spin-polarised): 28 min (1 k-point for the optics, 123 empty bands) and 3.9 h (271 empty bands, k·p interpolation between the k-points) on 32 vCPUs (Intel Xeon).", "Together these used 180 vCPU-hours."]}}